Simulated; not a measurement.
{"formula": "BaCo4Sb2O12", "space_group": "I4/m", "property": "effective masses", "method": {"name": "r²SCAN+U without spin–orbit coupling or phonons, as the bare bands' conductivity masses, averaged over each edge's carriers at 300 K", "program": "The DFT code and BoltzTraP2 26.3.1"}, "notes": ["A carrier's mass is the harmonic mean over directions.", "The distance to the next band is the least at one k-point, among the states within 0.1 eV of the edge.", "Coordinates of k are in the reciprocal axes of the conventional cell.", "The remaining notes are on the crystal's structure and ground state.", "In a compound of low-spin Fe, Co or Ni without moments, the gap in r²SCAN+U can be too wide as well as too narrow."], "caution": "Some of these results are doubtful; see the notes after them.", "values": {"electron_mass_mₑ": 2.6, "electron_masses_by_direction_mₑ": {"in the ab plane": 3.9, "along c": 1.6}, "electron_density_of_states_mass_mₑ": 6.0, "effective_density_of_conduction_states_at_300_K_per_cm3": 3.6e+20, "conduction_bottom_at": "near k = (0.33, 0.47, 0)", "distance_to_the_next_conduction_band_eV": 0.0, "hole_mass_mₑ": 13, "hole_masses_by_direction_mₑ": {"in the ab plane": 10, "along c": 24}, "hole_density_of_states_mass_mₑ": 16, "effective_density_of_valence_states_at_300_K_per_cm3": 1.6e+21, "valence_top_at": "zone-boundary point k = (1, 0, 0)", "distance_to_the_next_valence_band_eV": 0.0}, "structure": {"cell": {"a": 9.834, "c": 8.823}, "sites": [["Ba", "4e", 0, 0, 0.2115], ["Co", "16i", 0.1522, 0.3292, 0.1662], ["Sb", "8h", 0.1601, 0.6463, 0], ["O", "8h", 0.1486, 0.1983, 0], ["O", "8h", 0.1594, 0.4492, 0], ["O", "16i", 0.0402, 0.6708, 0.1741], ["O", "16i", 0.1554, 0.2006, 0.332]], "relaxed_in": "r²SCAN+U (U = 2.3 eV on Co)", "starting_structure": "a guess, made by putting other elements into another crystal's structure, and relaxing or resizing it with learned potentials"}, "ground_state": {"method": "r²SCAN+U", "program": "dft", "energy_above_hull_meV_per_atom": 7, "magnetic_order": "none"}, "notes_on_the_results": {"notes": ["Two bands meet at the valence top, to within 5 meV."], "on_the_method": {"known_error": "We have no test on bands as narrow as its holes', whose masses depend strongly on the functional and the U, and whose real carriers often hop as small polarons."}}, "run_times": {"this_property": ["r²SCAN+U single point with band energies, 7 runs (38 atoms, 96 k-points): from 12 s (bands at 1 k-point) to 2.1 min (bands at 320 k-points) on 16 vCPUs (AMD EPYC), summing to 7.9 min.", "BoltzTraP2, band interpolation and Boltzmann transport (38 atoms, 13 bands, 419 irreducible k-points): 14 s on 4 vCPUs (AMD EPYC).", "Together these used 2.1 vCPU-hours."]}}